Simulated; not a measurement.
{"formula": "Ba2YNpO6", "space_group": "C2/m", "property": "Bader charges", "method": {"name": "r²SCAN+U (U = 1 eV on Np), with Bader's analysis of the density", "program": "our DFT code", "known_error": "In our tests on over 100 crystals, our DFT code's and VASP's mean charges of an element differed by 0.01 e in the median, and by about 0.3 e at most, in perchlorates, where our DFT code's match a calculation with all the electrons."}, "notes": ["A Bader charge is not an oxidation state: in a salt it's usually smaller, and in an alloy it also counts how the atoms share the space.", "Our own script averages the atoms' charges, and gives any maximum of the density on a bond between two like atoms of a non-metal or metalloid to those atoms.", "The values leave out spin–orbit coupling.", "The remaining notes are on the crystal's structure and ground state.", "The ground state's moments on neptunium are the spins alone, without the orbital moments that spin–orbit coupling brings. The real moments on neptunium, and their order, may be quite different, or they may vanish.", "An order of f orbitals can distort a crystal far more here than it really does.", "With spin–orbit coupling a gap in r²SCAN+U is usually too narrow, so it needn't be nearer the real one than the gap without.", "r²SCAN+U can choose the wrong magnetic order, or give one to a crystal that really has none."], "caution": "The crystal's structure or ground state is in some doubt; see the notes after the results.", "values": {"mean_charges_e": {"Ba": 1.57, "Y": 2.21, "Np": 2.65, "O": -1.33}, "mean_basin_volumes_Å3": {"Ba": 23.8, "Y": 12.2, "Np": 14.7, "O": 14.9}}, "structure": {"cell": {"a": 10.603, "b": 6.123, "c": 6.192, "beta": 125.43}, "sites": [["Ba", "4i", 0.2511, 0, 0.7582], ["Y", "2a", 0, 0, 0], ["Np", "2d", 0, 0.5, 0.5], ["O", "4i", 0.2573, 0, 0.3267], ["O", "8j", 0.0397, 0.2563, 0.7842]], "relaxed_in": "r²SCAN+U (U = 1 eV on Np)", "starting_structure": "a calculated one from the Alexandria database"}, "ground_state": {"method": "r²SCAN+U", "program": "our DFT code", "energy_above_hull_meV_per_atom": 0, "magnetic_order": "antiferromagnetic"}, "notes_on_the_results": {"notes": ["The remaining notes are on the crystal's structure and ground state.", "The crystal's relaxation began in space group I4/m with 10 atoms in the primitive cell, and didn't keep that symmetry."]}, "run_times": {"this_property": ["Our DFT code, r²SCAN+U single point with Bader charges (20 atoms, 108 k-points, spin-polarised): 34 s on 16 vCPUs (AMD EPYC)."]}}